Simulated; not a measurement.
{"formula": "Ag2ZnScF7", "space_group": "Imm2", "property": "electronic permittivity and Born charges", "method": {"name": "HSE06 perturbation theory, with the ions held, on the structure from r²SCAN", "program": "dft", "known_error": "In our tests of HSE06 on 19 crystals without moments, the electronic permittivity was typically 2% from the measured one, and at worst 35% too low."}, "notes": ["The indices and the reflectance, at normal incidence, hold well below the gap and above the vibrations, and the polarisability is by Clausius and Mossotti's relation. A single permittivity is a mean over directions, and the single index and the reflectance follow from the mean electronic permittivity. The principal indices are listed lowest first, and the birefringence is their spread.", "Tensors have x along a and y in the plane of a and b, and a Born tensor is that of the atom at its site's listed position, with a row for each direction of the field. An element's sites are numbered in the structure's order.", "The structure's stability wasn't tested in HSE06.", "The remaining notes are on the crystal's structure and ground state.", "r²SCAN puts Cu's and Ag's filled d levels too high, so such a compound's gap is typically 1 to 2 eV too narrow, and can close."], "values": {"electronic_permittivity": 2.43, "refractive_index": 1.56, "principal_refractive_indices": [1.55, 1.557, 1.568], "birefringence": 0.018, "reflectance_below_the_gap": 0.048, "electronic_polarisability_Å3_per_formula_unit": 11.8, "electronic_permittivity_tensor": [[2.46, 0, 0], [0, 2.42, 0], [0, 0, 2.4]], "born_charges_e": [{"site": "Ag1", "mean": 1.36, "tensor": [[1.46, 0, 0.14], [0, 1.45, 0], [0.15, 0, 1.17]]}, {"site": "Ag2", "mean": 1.36, "tensor": [[1.43, 0, 0], [0, 1.25, 0.11], [0, 0.12, 1.41]]}, {"site": "Zn", "mean": 2.38, "tensor": [[2.33, 0, -0.06], [0, 2.4, 0], [0.03, 0, 2.42]]}, {"site": "Sc", "mean": 3.64, "tensor": [[3.81, 0, 0], [0, 3.64, -0.25], [0, -0.24, 3.48]]}, {"site": "F1", "mean": -1.18, "tensor": [[-1.58, 0, 0], [0, -0.98, 0], [0, 0, -0.97]]}, {"site": "F2", "mean": -1.19, "tensor": [[-1.55, 0, 0], [0, -1.09, 0], [0, 0, -0.94]]}, {"site": "F3", "mean": -1.26, "tensor": [[-0.99, 0, 0], [0, -1.22, 0.29], [0, 0.29, -1.57]]}, {"site": "F4", "mean": -1.25, "tensor": [[-1.01, 0, 0], [0, -1.17, 0.21], [0, 0.2, -1.56]]}, {"site": "F5", "mean": -1.26, "tensor": [[-1.4, 0.36, 0.2], [0.35, -1.31, -0.35], [0.18, -0.33, -1.07]]}, {"site": "F6", "mean": -1.26, "tensor": [[-1.33, -0.38, -0.16], [-0.37, -1.35, -0.25], [-0.14, -0.25, -1.12]]}]}, "structure": {"cell": {"a": 7.445, "b": 10.61, "c": 7.785}, "sites": [["Ag", "4c", 0.2431, 0, 0], ["Ag", "4d", 0, 0.2635, 0.2146], ["Zn", "4c", 0.2477, 0, 0.4661], ["Sc", "4d", 0, 0.2485, 0.7186], ["F", "2a", 0, 0, 0.3762], ["F", "2b", 0, 0.5, 0.0489], ["F", "4d", 0, 0.1552, 0.948], ["F", "4d", 0, 0.3474, 0.4932], ["F", "8e", 0.1979, 0.133, 0.6458], ["F", "8e", 0.1999, 0.3663, 0.7857]], "relaxed_in": "r²SCAN", "starting_structure": "a calculated one from the Materials Cloud three-dimensional crystals database, as copied in the data set Massive Atomic Diversity"}, "ground_state": {"method": "r²SCAN", "program": "dft", "energy_above_hull_meV_per_atom": 12, "magnetic_order": "none"}, "run_times": {"this_property": ["HSE06 single point (22 atoms, 16 k-points): 28 s on 16 vCPUs (AMD EPYC).", "HSE06 DFPT permittivity and Born charges with their ground state (22 atoms, 16 k-points): 7.6 min on 16 vCPUs (AMD EPYC).", "Together these used 2.2 vCPU-hours."]}}